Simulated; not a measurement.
{"formula": "SrAgAu2Ga", "space_group": "I-4m2", "property": "Mössbauer parameters", "of": {"nucleus": "197Au"}, "method": {"name": "r²SCAN", "program": "dft", "known_error": "Those of linear gold(I) were 11 to 38% too small, and those of square-planar gold(III) up to 1.9 mm/s off, most of all where the measured one is near zero."}, "notes": ["Spin–orbit coupling is left out, which can move the gradients at and beside Au. In our tests it moved some heavy elements' by next to nothing, and Bi's in Bi₂Se₃ by over half.", "The line was fitted to shifts from −1.47 to +2.45 mm/s, so one outside that range may be further off."], "structure": {"cell": {"a": 4.265, "c": 12.292}, "sites": [["Sr", "2a", 0, 0, 0], ["Ag", "2c", 0, 0.5, 0.25], ["Au", "4e", 0, 0, 0.3883], ["Ga", "2d", 0, 0.5, 0.75]], "relaxed_in": "r²SCAN", "starting_structure": "a calculated one from the Alexandria database"}, "values": {"sites": {"Au": {"isomer_shift_mm_per_s": null, "quadrupole_splitting_mm_per_s": -2.18, "Vzz_1e21_V_per_m2": -20.2, "asymmetry": 0.31, "Vzz_axis": "along c (towards a neighbouring Au)"}}}, "ground_state": {"method": "r²SCAN", "program": "dft", "energy_above_hull_meV_per_atom": 69, "magnetic_order": "none"}, "notes_on_the_results": {"notes": ["The parameters are for atoms at rest. Velocities are for the γ ray of 77.3 keV. The splitting has the sign of eQVzz, for the ground level's tabulated quadrupole moment Q of +547 mb (Stone, IAEA, INDC(NDS)-0833, 2021).", "At Au the isomer shift comes out as +4.61 mm/s.", "By Löwdin's projections in the DFT code, Au's d orbitals hold 9.68 electrons, and dxy + dx²−y² − (dxz + dyz)/2 − dz² is +0.01, with z along the axis of Vzz. These counts move charge from anions to cations, so they compare only between sites with like neighbours, and to about 0.03 electron. A positive imbalance makes Vzz more positive, but uneven p orbitals, which aren't counted, often outweigh it.", "The isomer shift is against a source in Pt, from the density at the nucleus by a straight line that is fitted to the measured shifts of 12 sites. It misses those by nearly a fifth of their range, so the shift isn't given as a value."]}, "run_times": {"this_property": ["r²SCAN single point with electric field gradients (5 atoms, 4,000 k-points): 63 s on 4 vCPUs (Intel Xeon).", "r²SCAN single point with electric field gradients on a coarser k-mesh as a check (5 atoms, 1,728 k-points): 16 s on 4 vCPUs (Intel Xeon).", "r²SCAN single point (5 atoms, 800 k-points): 25 s on 4 vCPUs (Intel Xeon).", "Together these used 6.9 vCPU-minutes."]}}